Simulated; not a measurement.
{"formula": "ZrF4", "space_group": "Ccce", "property": "effective masses", "method": {"name": "r²SCAN+rVV10 without spin–orbit coupling or phonons, as the bare bands' conductivity masses, averaged over each edge's carriers at 300 K", "program": "The DFT code and BoltzTraP2 26.3.1"}, "notes": ["The layers lie in the ac plane.", "A carrier's mass is the harmonic mean over directions.", "The distance to the next band is the least at one k-point, among the states within 0.1 eV of the edge.", "Values are capped at 50 mₑ. A heavier mass is only rough, and the interpolation's noise can make it far too light.", "Coordinates of k are in the reciprocal axes of the conventional cell.", "The remaining notes are on the crystal's structure and ground state.", "The gap of a halide in r²SCAN+rVV10 is typically 25 to 35% too narrow, by our tests."], "caution": "Some of these results are doubtful; see the notes after them.", "structure": {"origin_choice": 2, "cell": {"a": 4.972, "b": 9.733, "c": 4.953}, "sites": [["Zr", "4a", 0, 0.25, 0.25], ["F", "16i", 0.1815, 0.1382, 0.5659]], "relaxed_in": "r²SCAN+rVV10", "starting_structure": "a calculated one from the Open Quantum Materials Database"}, "values": {"electron_mass_mₑ": 4.3, "electron_masses_by_direction_mₑ": {"along a": 2.9, "along c": 2.9, "along b": "over 50"}, "electron_mass_within_layers_mₑ": 2.9, "electron_density_of_states_mass_mₑ": 7.4, "effective_density_of_conduction_states_at_300_K_per_cm3": 5e+20, "conduction_bottom_at": "near k = (0, 0.55, 0)", "distance_to_the_next_conduction_band_eV": 0.43, "hole_mass_mₑ": 7.3, "hole_masses_by_direction_mₑ": {"along a": 4.9, "along c": 5.6, "along b": 36}, "hole_mass_within_layers_mₑ": 5.2, "hole_density_of_states_mass_mₑ": 16, "effective_density_of_valence_states_at_300_K_per_cm3": 1.6e+21, "valence_top_at": "zone-boundary point k = (0, 1, 0)", "distance_to_the_next_valence_band_eV": 0.0}, "ground_state": {"method": "r²SCAN+rVV10", "program": "dft", "energy_above_hull_meV_per_atom": 78, "magnetic_order": "none"}, "notes_on_the_results": {"notes": ["Electrons, whose edge lies at a point near k = (0, 0.55, 0): 2.87 mₑ along a, 2.89 along c and 190 along b, with a harmonic mean of 4.29. Within the layers the mass runs from 2.87 mₑ along a to 2.89 along c, with a harmonic mean of 2.88. Their density-of-states mass, with all bands and valleys, is 7.35 mₑ. At the edge's own wavevector, the next band lies 0.70 eV higher. Among the states within 0.1 eV of the edge, that vertical distance falls to about 0.43 eV.", "The valence band comes within 0.02 eV of its top at a point near k = (0, 0.55, 0) too.", "Two bands meet at the valence top, to within 5 meV.", "The remaining notes are on the crystal's structure and ground state.", "The crystal's relaxation moved far from the starting structure.", "The crystal's relaxation began in space group P2/c with 10 atoms in the primitive cell, and ended within 0.03 Å of the higher symmetry of space group Ccce.", "The crystal lies 78 meV per atom above another structure of this formula, a measured one (COD 2019609) in space group P2_1/c."], "on_the_method": {"known_error": "We have no test on bands as narrow as its electrons' and holes', whose masses depend strongly on the functional, and whose real carriers often hop as small polarons."}}, "run_times": {"this_property": ["r²SCAN+rVV10 single point with band energies, 5 runs (10 atoms, 72 k-points): from 7 s (bands at 144 k-points) to 9 s (bands at 320 k-points) on 16 vCPUs (Intel Xeon), summing to 42 s.", "r²SCAN+rVV10 single point with band energies (10 atoms, 72 k-points, bands at 1 k-point): 8 s on 4 vCPUs (Intel Xeon).", "BoltzTraP2, band interpolation and Boltzmann transport (10 atoms, 9 bands, 665 irreducible k-points): 16 s on 4 vCPUs (AMD EPYC).", "Together these used 13 vCPU-minutes."]}}